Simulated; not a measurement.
{"formula": "Pd3PtB", "space_group": "Immm", "property": "plasma frequency and Fermi velocity", "method": {"name": "r²SCAN", "program": "The DFT code and BoltzTraP2 26.3.1", "known_error": "In our tests on 28 metals, its plasma frequencies missed the measured ones by 13% in the median and were mostly too high, most of all in the magnets Fe and FeSn, at 1.7 and 2.6 times the measured."}, "notes": ["BoltzTraP2 interpolated the bands from 1728 irreducible k-points. The sums over the Fermi surface are at 300 K, without spin–orbit coupling. The plasma frequency is Drude's, unscreened. All electrons are taken to have one mean free path λ, which isn't calculated. Correlations that make electrons heavier are left out."], "structure": {"cell": {"a": 5.673, "b": 6.109, "c": 7.95}, "sites": [["Pd", "4e", 0.2509, 0, 0], ["Pd", "8l", 0, 0.2492, 0.2595], ["Pt", "4f", 0.2568, 0.5, 0], ["B", "4g", 0, 0.2532, 0]], "relaxed_in": "r²SCAN", "starting_structure": "a calculated one from the Alexandria database"}, "values": {"plasma_frequency_eV": 4.94, "rms_fermi_velocity_1e5_m_per_s": 6.33, "resistivity_times_mean_free_path_1e-16_ohm_m2": 13.3, "lowest_plasma_frequency_eV": 4.72, "highest_plasma_frequency_eV": 5.33, "resistivity_times_mean_free_path_along_best_axis_1e-16_ohm_m2": 11.4, "resistivity_times_mean_free_path_along_worst_axis_1e-16_ohm_m2": 15.4}, "ground_state": {"method": "r²SCAN", "program": "dft", "energy_above_hull_meV_per_atom": 0, "magnetic_order": "none"}, "notes_on_the_results": {"notes": ["The plasma frequency is 5.33 eV along a, 4.76 along b and 4.72 along c, with a root mean square of 4.94. On their own k-mesh, these sums have 0.32 states per eV and atom at the Fermi level.", "The resistivity times λ is 11.4 × 10⁻¹⁶ Ω m² along a, 13.8 along b and 15.4 along c, with a harmonic mean of 13.3."]}, "run_times": {"this_property": ["r²SCAN single point with band energies (10 atoms, 7×7×7 k-mesh, bands at 95 k-points): 18 s on 4 vCPUs (AMD EPYC).", "r²SCAN single point with band energies, 7 runs (10 atoms, 7×7×7 k-mesh): from 10 s (bands at 244 k-points) to 22 s (bands at 864 k-points) on 16 vCPUs (AMD EPYC), summing to 1.9 min.", "BoltzTraP2, band interpolation and Boltzmann transport, 4 runs (10 atoms, 8 bands): from 9 s (95 irreducible k-points) to 21 s (1,728 irreducible k-points) on 4 vCPUs (Intel Xeon), summing to 53 s.", "Together these used 35 vCPU-minutes."]}}